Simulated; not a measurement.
{"formula": "Mn2TiO4", "space_group": "P4_322", "property": "piezoelectric response", "method": {"name": "r²SCAN+U (U = 1.7 eV on Mn and 1.4 eV on Ti), from the Berry phases and stresses of strained cells, the Born charges and the vibrations at Γ, at 0 K, with those charges from Berry phases, and with the electronic permittivity in HSE06, in its magnetic order", "program": "dft", "known_error": "In our tests of r²SCAN on three crystals like wurtzite, d₃₃ was 2 to 20% from the measured one, and a soft crystal's coefficients, or those whose electrons' and atoms' parts largely cancel, can be much further off; none of those tests was on a magnet."}, "notes": ["The coefficients are the independent ones of one domain, in Voigt's notation, with x along a and y in the plane of a and b. e is for a held strain, and d for a free crystal.", "The remaining notes are on the crystal's structure and ground state.", "In our tests on oxides of divalent Mn or Ni, the gap in r²SCAN with a U was mostly too narrow, by up to 1.8 eV.", "r²SCAN+U can choose the wrong magnetic order, or give one to a crystal that really has none."], "caution": "Some of these results are doubtful; see the notes after them.", "structure": {"cell": {"a": 6.168, "c": 8.59}, "sites": [["Mn", "4a", 0, 0.2528, 0], ["Mn", "4c", 0.2512, 0.2512, 0.625], ["Ti", "4b", 0.5, 0.245, 0], ["O", "8d", 0.0354, 0.2716, 0.2538], ["O", "8d", 0.2702, 0.4845, 0.0209]], "relaxed_in": "r²SCAN+U (U = 1.7 eV on Mn and 1.4 eV on Ti)", "starting_structure": "a calculated one from the Materials Project"}, "values": {"largest_longitudinal_e_C_per_m2": 0.0, "largest_longitudinal_d_pC_per_N": 0.0, "largest_shear_d_pC_per_N": 0.2, "size_of_hydrostatic_d_pC_per_N": 0.0, "largest_longitudinal_g_mV_m_per_N": 0.0, "largest_thickness_coupling_k2_percent": 0.0, "largest_shear_thickness_coupling_k2_percent": 0.0, "largest_clamped_film_e31f_C_per_m2": 0.02, "largest_harvesting_figure_GPa": 0.0, "e_C_per_m2": {"e14": -0.02}, "d_pC_per_N": {"d14": -0.2}, "elastic_constants_GPa": {"C11": 243, "C12": 101, "C13": 131, "C33": 192, "C44": 73.9, "C66": 37.6}}, "ground_state": {"method": "r²SCAN+U", "program": "dft", "energy_above_hull_meV_per_atom": 0, "magnetic_order": "ferrimagnetic"}, "notes_on_the_results": {"notes": ["Perturbation theory here doesn't take r²SCAN with spin, so the electronic permittivity, on which k² and g rest in part, is HSE06's. The field's k-mesh was a little too coarse. So HSE06's response is corrected by half of the change that PBEsol+U shows from that mesh to a converged one, since HSE06's electronic permittivity changed by about that share in our tests. Uncorrected, the mean electronic permittivity is 4.56. In our tests HSE06's electronic permittivity was 5% below the measured one in MnO, and 7 to 25% below PBEsol+U's in four oxides.", "Its symmetry allows a shear response alone, and no longitudinal one. Of e₁₄, −0.02 comes from the electrons with the atoms held, and 0.00 from the atoms' shifts.", "A plate's most nearly longitudinal thickness vibration has a coupling k² of under 0.1%, however the plate is cut. A shear thickness vibration's k² is under 0.1% in any cut.", "In a film that its substrate holds in the plane, the transverse coefficient e₃₁,f, which is the charge on its faces for a stretch in the plane, is up to 0.02 C/m² in size, with the film's normal along (x, y, z) = (0.36, 0.93, 0.11). The harvesting figure e₃₁,f²/ε is under 0.1 GPa.", "The largest shear coefficient of any cut is 0.2 pC/N in size, with the field along any direction normal to c, and the shear in the plane normal to the field. The crystal isn't polar, so an equal pressure on all sides gives no polarisation.", "No total e here reaches 0.1 C/m², and two programs' values can differ by 0.02 C/m², so e and the figures that follow from it are rough.", "For comparison, the crystal was relaxed again and calculated wholly in PBEsol, with a U of 3.9 eV on Mn. Its volume there is 0.5% smaller. That gives a largest longitudinal e of 0.00 C/m² and d of 0.0 pC/N. That relaxation, and any run in PBEsol with phonons or Berry phases, count in this record's times, but not in its values."]}, "run_times": {"this_property": ["r²SCAN+U finite-difference Γ-point phonons with their ground state (28 atoms, 54 k-points, spin-polarised): 81 s on one H100 GPU.", "r²SCAN+U single point with Berry-phase polarisation, 8 runs (28 atoms, 100 k-points, spin-polarised): 13 to 25 s each on one H100 GPU, summing to 3.1 min.", "r²SCAN+U single point with Berry-phase polarisation, 19 runs (28 atoms, spin-polarised): from 2.1 min to 7.8 min (both of those: 100 k-points) on 16 vCPUs, summing to 65 min.", "HSE06 single point (28 atoms, 18 k-points, spin-polarised): 71 s on 16 vCPUs (Intel Xeon).", "HSE06 DFPT permittivity and Born charges with their ground state (28 atoms, 18 k-points, spin-polarised): 23 min on 32 vCPUs (Intel Xeon).", "PBEsol+U single point, 3 runs (28 atoms, spin-polarised): from 26 s (36 k-points) to 54 s (108 k-points) on 4 vCPUs, summing to 1.9 min.", "PBEsol+U single point with band energies, 3 runs (28 atoms, 108 k-points, spin-polarised): from 57 s (bands at 3 k-points) to 1.8 min (bands at 42 k-points) on 4 vCPUs, summing to 3.8 min.", "PBEsol+U single point with band energies (28 atoms, 108 k-points, bands at 42 k-points, spin-polarised): 37 s on 16 vCPUs (AMD EPYC).", "PBEsol+U DFPT permittivity and Born charges with their ground state (28 atoms, 18 k-points, spin-polarised): 6.3 min on 4 vCPUs (AMD EPYC 9R45).", "PBEsol+U DFPT permittivity and Born charges with their ground state (28 atoms, 54 k-points, 192-point k-mesh for the field's response in a reduced basis, spin-polarised): 4.2 min on 32 vCPUs (AMD EPYC).", "PBEsol+U relaxation (28 atoms, 36 k-points, spin-polarised, 5 steps): 16 s on 16 vCPUs (AMD EPYC).", "PBEsol+U DFPT Γ-point phonons, permittivity and Born charges with their ground state (28 atoms, 54 k-points, 192-point k-mesh for the field's response in a reduced basis, spin-polarised): 18 min on 32 vCPUs (AMD EPYC).", "PBEsol+U single point with Berry-phase polarisation, 5 runs (28 atoms, 144 k-points, spin-polarised): 2.4 to 3.6 min each on 16 vCPUs, summing to 15 min.", "Together these used 47 vCPU-hours and 4.4 min of an H100."]}}